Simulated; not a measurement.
{"formula": "W2RhIr9", "space_group": "P4/mmm", "property": "electric field gradients and quadrupole couplings", "method": {"name": "r²SCAN", "program": "dft", "known_error": "In our tests on 74 crystals, 83 quadrupole couplings of various elements lay typically 10% from the measured ones, and within 25% four times in five, though small ones can be far off."}, "notes": ["Spin–orbit coupling is left out, which can move the gradients at and beside W and Ir. In our tests it moved some heavy elements' by next to nothing, and Bi's in Bi₂Se₃ by over half."], "caution": "Some of these results are doubtful; see the notes after them.", "values": {"sites": null}, "structure": {"cell": {"a": 3.866, "c": 11.54}, "sites": [["W", "2g", 0, 0, 0.3276], ["Rh", "1a", 0, 0, 0], ["Ir", "1c", 0.5, 0.5, 0], ["Ir", "2e", 0, 0.5, 0.5], ["Ir", "2h", 0.5, 0.5, 0.3342], ["Ir", "4i", 0, 0.5, 0.1696]], "relaxed_in": "r²SCAN", "starting_structure": "a calculated one from the Alexandria database"}, "ground_state": {"method": "r²SCAN", "program": "dft", "energy_above_hull_meV_per_atom": 24, "magnetic_order": "none"}, "notes_on_the_results": {"notes": ["The gradients are for atoms at rest. Vzz is the tensor's principal value of largest size, in 10²¹ V/m², and η its asymmetry. C_Q is the size of eQVzz/h, for ¹⁹¹Ir, which has spin 3/2 and Q = +816 mb (Stone, IAEA, INDC(NDS)-0833, 2021). A site's number counts its element's sites in the structure's order. None is given as a value, since a gradient at Ir didn't settle.", "At Ir1, Vzz = +1.46 along c and η = 0, so ¹⁹¹Ir has C_Q = 28.8 MHz and its NQR line at 14.4 MHz. A coarser mesh of k-points changes it by 6%.", "At Ir2, Vzz = −1.97 at right angles to c and η = 0.45, so ¹⁹¹Ir has C_Q = 39.0 MHz and its NQR line at 20.1 MHz. A coarser mesh of k-points changes it by 19%.", "At Ir3, Vzz = −2.12 along c and η = 0, so ¹⁹¹Ir has C_Q = 41.9 MHz and its NQR line at 20.9 MHz.", "The gradient at Ir4 didn't settle, since its Vzz of about +0.75 changes by 0.43 on a coarser mesh of k-points.", "By Löwdin's projections, Ir1's d orbitals hold 7.89 electrons, and dxy + dx²−y² − (dxz + dyz)/2 − dz² is 0.00, with z along the axis of Vzz; Ir2's d orbitals hold 7.89 electrons, and dxy + dx²−y² − (dxz + dyz)/2 − dz² is +0.02, with z along the axis of Vzz; Ir3's d orbitals hold 7.87 electrons, and dxy + dx²−y² − (dxz + dyz)/2 − dz² is 0.00, with z along the axis of Vzz. These counts move charge from anions to cations, so they compare only between sites with like neighbours, and to about 0.03 electron. A positive imbalance makes Vzz more positive, but uneven p orbitals, which aren't counted, often outweigh it.", "Vzz at other sites: W −0.75, Rh +1.33.", "At another element's site that isn't called unsure, a coarser mesh of k-points may change the gradient by up to a quarter, or by 0.04 × 10²¹ V/m² where it is small."]}, "run_times": {"this_property": ["r²SCAN single point with electric field gradients (12 atoms, 1,152 k-points, 800 eV cutoff): 58 s on 16 vCPUs (Intel Xeon).", "r²SCAN single point with electric field gradients (12 atoms, 486 k-points, 800 eV cutoff): 2.8 min on 4 vCPUs (Intel Xeon).", "r²SCAN single point (12 atoms, 486 k-points): 46 s on 4 vCPUs (Intel Xeon).", "Together these used 30 vCPU-minutes."]}}